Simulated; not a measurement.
{"formula": "Mg2Ir", "space_group": "I4/mcm", "property": "Bader charges", "method": {"name": "r²SCAN, with Bader's analysis of the density", "program": "our DFT code", "known_error": "In our tests on over 100 crystals, our DFT code's and VASP's mean charges of an element differed by 0.01 e in the median, and by about 0.3 e at most, in perchlorates, where our DFT code's match a calculation with all the electrons."}, "notes": ["A Bader charge is not an oxidation state: in a salt it's usually smaller, and in an alloy it also counts how the atoms share the space.", "Our own script averages the atoms' charges, and gives any maximum of the density on a bond between two like atoms of a non-metal or metalloid to those atoms.", "Electrons between the atoms, as in an electride, count as an atom's unless the density has a maximum there.", "The values leave out spin–orbit coupling."], "caution": "The crystal's structure or ground state is in some doubt; see the notes after the results.", "values": {"mean_charges_e": {"Mg": 1.51, "Ir": -3.02}, "mean_basin_volumes_Å3": {"Mg": 7.2, "Ir": 41.4}}, "structure": {"cell": {"a": 6.231, "c": 5.765}, "sites": [["Mg", "8h", 0.1954, 0.6954, 0], ["Ir", "4a", 0, 0, 0.25]], "relaxed_in": "r²SCAN", "starting_structure": "a calculated one from the Alexandria database"}, "ground_state": {"method": "r²SCAN", "program": "our DFT code", "energy_above_hull_meV_per_atom": 32, "magnetic_order": "none"}, "notes_on_the_results": {"notes": ["The remaining notes are on the crystal's structure and ground state.", "Another structure of this formula, one built by analogy with a form of Mg₂Rh, in space group I4/mmm, lies 15 meV per atom below the crystal.", "Spin–orbit coupling takes the ground state's density of states at the Fermi level from 0.43 to 0.54 per eV per atom."]}, "run_times": {"this_property": ["Our DFT code, r²SCAN single point with Bader charges (6 atoms, 768 k-points): 23 s on 4 vCPUs (Intel Xeon)."]}}